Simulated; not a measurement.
{"fragment": "Ti(NH2)(HI)I", "formula": "TiH3NI2", "face": "TiN(100)", "about": "Part of a network of reactions for the thermal atomic layer deposition of TiN on itself. The slab was cut from the crystal at rev-vdW-DF2's lattice (a = 4.230 Å), and is 6.4 Å thick, with its lowest 50% of atoms held and N and Ti outermost. In rev-vdW-DF2 it had the lowest surface energy of 6 endings with the film's own formula, of 6 low-index faces that aren't polar, each in its smallest cell. In rev-vdW-DF2's tests of this slab with Cl, CO and an adatom, a finer k-mesh than the energies' moved an energy of adsorption by up to 0.03 eV (1.4%), a wider cell (where the site was the same) by 0.010 eV (0.5%), and more held layers by 0.12 eV (6.2%), where the percentages are of those energies' mean size. Its low work function can bring the program's warning of density in the vacuum, but 7.5 Å more vacuum moved the energies of NH₃, NH₂ and Br by under 0.001 eV (0.1% of their binding). Vibrations are taken on a rigid slab, so by the reduced mass the stretch of a bond to one of its N, other than H's, can be a quarter or more too low.", "method": "Plane-wave PAW DFT. rev-vdW-DF2 made the structures and vibrations, from starts that learned potentials proposed, and r²SCAN+rVV10, optB88-vdW and RPBE are single points on those structures. optB88-vdW is close kin to rev-vdW-DF2, so their agreement shows little, and RPBE has no dispersion, so it binds large fragments too weakly. A star marks what is adsorbed. Each fragment is alone in its cell on a clean face, where a film that grows is crowded and rough. Energies are electronic, with no zero-point energy unless they say so. The slab is Ti48N48, with its lowest 48 atoms held, in a cell of 1.07 nm² by 25 Å, with a dipole correction. Its k-mesh is 2×2 shifted for structures and 3×3 for energies, which are extrapolated from a Gaussian smearing of 0.2 eV. Each energy had a search for lower electronic states. rev-vdW-DF2's also tested for a magnet, and the other methods have spin only where it found one. Free molecules and solids were relaxed in rev-vdW-DF2 too, in cells and meshes of their own, and each method has one cutoff for them and the slab. Atoms count as bonded within 1.22 times the sum of their covalent radii plus 0.1 Å, and hollows of different stacking aren't told apart. Wavenumbers are with the slab held still, so by the reduced mass the stretch of a bond to one of its atoms is too low, by up to about half where that atom is much the lighter.", "search": "The learned potential PET-MAD relaxed 112 starts, which were made by docking it at random sites. It then tried 64 changes to the lowest. Another learned potential relaxed 144 more starts. DFT relaxed 4 of the proposed structures.", "known_errors": ["Against 9 binding energies of H, O and small molecules on Ru, Rh and Ir, derived from measurements, the mean absolute error was 0.33 eV (29% of the mean size) in rev-vdW-DF2, 0.49 (43%) in r²SCAN+rVV10, 0.33 (29%) in optB88-vdW and 0.29 (25%) in RPBE. In rev-vdW-DF2, all of them were too strong. RPBE's error is mostly that of NH₃ and two alkanes, which it binds too weakly or not at all. In rev-vdW-DF2, 7 differences between them of over 0.2 eV (0.61 on average) were 25% off, and 100% had the right sign. So rev-vdW-DF2 missed our pass mark (0.2 eV and 25%, with differences under 50% off and 85% right in sign). Trends between faces are barely tested. No measured case had a halogen, a precursor or a large ligand, or was on Mo or a compound.", "In all 26 whole reactions that were checked against tabulated enthalpies (of metal halides, carbonyls and RuO₄), all four methods put the way from the gaseous precursor to the film too far uphill, by a mean 1.6 to 1.9 eV a molecule (47% to 57% of the mean size). Their spread doesn't show this error, and how it's shared among the steps is unknown.", "A random 75 early fragments were searched again, about three times as hard and from another seed. In rev-vdW-DF2 that found a state over 0.1 eV lower (3% of a mean formation energy) in 6 of them, by at most 0.8 eV. The larger ones among them had had about 50 to 65 starts on PET-MAD, where later ones have 112."], "first_starts_that_became_something_else_on_PET-MAD": {"Ti(NH2)I2* + H*": 81, "TiH(NH2)I2*": 2}, "formation_energy_eV": {"reaction": "Ti(solid) + 2 HI(g) + NH3(g) → Ti(NH2)(HI)I* + H2(g)", "rev-vdW-DF2": -3.44, "r²SCAN+rVV10": -3.84, "optB88-vdW": -3.72, "RPBE": -1.95, "range": "1.89 eV, 58% of their mean size (0.40 eV without RPBE)", "signs": "agree"}, "in_rev-vdW-DF2": {"bonded": "Ti to 1 N and 4 Ti; I to 1 Ti; N to 1 Ti", "bonds_to_the_slab_Å": {"Ti1–N(s)": [1.93], "Ti1–Ti(s)": [2.78, 2.92, 3.07, 3.28], "I4–Ti(s)": [3.04], "N5–Ti(s)": [2.22]}, "own_bonds_Å": {"Ti1–I2": 2.79, "I2–H3": 1.77, "Ti1–I4": 2.71, "Ti1–N5": 2.02, "N5–H6": 1.02, "N5–H7": 1.02}, "bader_charge_e": -0.13, "bader_charges_e": {"Ti1": 1.34, "I2": -0.14, "H3": -0.15, "I4": -0.61, "N5": -1.27, "H6": 0.35, "H7": 0.35}, "work_function_eV": {"clean": 3.17, "with_it": 3.73}, "d_band_centre_of_the_bonded_atoms_when_clean_eV": 0.79, "largest_move_of_a_slab_atom_Å": 0.15, "wavenumbers_cm-1": "23 36 40 59 71 86 157 161 218 267 299 339 385 507 536 587 631 1420 1469 3357 3442", "poses_and_their_eV_above_it_on_the_structures_mesh": [["Ti to 1 N and 4 Ti; I to 1 Ti; N to 1 Ti", 0.0], ["Ti to 1 N and 4 Ti; I to 1 Ti (×2); N to 1 Ti", 0.06]], "structure_Å": "Ti1 0.00 0.00 1.97; I2 2.46 0.26 3.26; H3 2.61 0.07 5.01; I4 -1.11 2.27 2.95; N5 -0.06 -2.01 2.19; H6 0.70 -2.46 2.71; H7 -0.94 -2.47 2.45; Ti(s) -0.79 2.17 -0.07; Ti(s) 1.82 0.45 -0.08; Ti(s) -2.50 -0.41 -0.12; Ti(s) 0.08 -2.14 -0.02; N(s) -0.33 0.02 0.06"}, "doubts": ["Some of these results are doubtful; see the notes after them."], "notes_on_the_results": {"doubts": ["In DFT 1 of its 4 starts didn't stay whole, and the lowest of those became TiH(NH2)I2*, so this minimum may be a high and short-lived one, whose energy is no guide to how strongly the face binds it."]}, "run_times": ["a search for a fragment's poses with the learned potential PET-MAD (103 atoms): 576 s on 16 vCPUs (Intel Xeon).", "relaxations with a learned potential, and not DFT (103 atoms): 15 s on one shared H100.", "rev-vdW-DF2 relaxation of a slab, 5 runs (96 to 103 atoms): 72 to 1,450 s each on 16 vCPUs (AMD EPYC, Intel Xeon).", "rev-vdW-DF2 single point on a slab, with a search for lower electronic states, 4 runs (96 to 103 atoms): 53 to 504 s each on 16 vCPUs (AMD EPYC, Intel Xeon).", "r²SCAN+rVV10 single point on a slab, with a search for lower electronic states, 2 runs (96 to 103 atoms): 141 to 235 s each on 16 vCPUs (AMD EPYC, Intel Xeon).", "optB88-vdW single point on a slab, with a search for lower electronic states, 2 runs (96 to 103 atoms): 53 to 56 s each on 16 vCPUs (AMD EPYC).", "RPBE single point on a slab, with a search for lower electronic states, 2 runs (96 to 103 atoms): 54 to 125 s each on 16 vCPUs (AMD EPYC, Intel Xeon).", "rev-vdW-DF2 force constants of an adsorbate by finite differences in the DFT code, 2 runs (103 atoms): 491 to 1,479 s each on 16 vCPUs (Intel Xeon)."]}